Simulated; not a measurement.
{"material": "Nb₂AlC on InP(001)", "family": "metallic compounds on III–V and II–VI semiconductors", "design": {"semiconductor": "InP", "face": "(001)", "contact": "Nb2AlC"}, "name": "Nb₂AlC on InP(001)", "semiconductor": "InP", "semiconductor_face": "(001)", "contact": "Nb2AlC", "contact_structure": "MAX phase", "contact_space_group": "P6_3/mmc", "spin": "none, so any magnetic order is left out", "terminating_element": null, "segregated_element": null, "method": "Periodic cells of alternating semiconductor and contact, each with two interfaces and its own orientation of the contact, which takes the strain. The learned potential PET-MAD chose each cell's endings and arrangement. Our DFT code then relaxed all but the semiconductor's middle in r²SCAN (PAW, 480 eV). A barrier joins r²SCAN's Fermi level to the bulk's HSE06 band edges through the electrostatic potential in that middle, with spin–orbit coupling in the valence edge. It and the interface energy are means of the cell's two interfaces. The interface energy is against the bulk semiconductor and the strained contact, whose strain energy is the learned potential's, at the chemical potentials given, which are in the middle of any range that is left free, and against the pure element for any added atoms. That with no reservoir has each cell at the potentials that favour it least, of those that the two crystals allow. A relaxation has settled once its forces are under 0.12 eV/Å and the next step promises under 0.03 eV, or once they are under 0.35 eV/Å and two steps have gained under 0.03 eV.", "check_against_measurements": {"summary": "This method failed its comparison with measurements on such contacts. Against 47 published barriers of cleanly laid contacts on III–V crystals, nearly all pure metals and two on an antimony-covered face, it was 0.30 eV off (root mean square), and 0.19 eV too low on average. The difference between two contacts on one crystal was 0.22 eV off, which is worse than the 0.17 eV of predicting none, though the difference between two semiconductors under one metal did beat that. These compounds, the ordered alloys and interface energies are unchecked. So these values are this method's, and aren't known to be a real contact's.", "properties": {}}, "notes": ["with one cell, the barrier is that of the arrangement found, and another search could give a different one", "every interface is clean and at 0 K; the search lets the outer 3 to 4 Å of each crystal mix, which for a reactive metal can take up most or all of the contact, as that may be only 11 Å thick", "the search is short and can miss the lowest arrangement, and the barriers have no image lowering or band bending", "the k-mesh is shifted to leave out the zone's centre, so states at a band's very edge aren't sampled; a negative barrier means that the Fermi level lies in the band, and its size is rough", "VASP supplied the band edges' small steps from the k-mesh to the true extrema, and the spin–orbit shift"], "caution": "Some of these results are doubtful; see the notes after them.", "electron_barrier_eV": 0.16, "hole_barrier_eV": 1.17, "hse06_band_gap_eV": 1.34, "interface_energy_J_per_m2": 0.16, "interface_energy_with_no_reservoir_J_per_m2": 1.28, "values_are": "means over the cells", "cells_without_a_result": 0, "barrier_standard_error_eV": 0.14, "barrier_standard_error_is": "from the 0.14 eV by which such a contact's cells usually scatter", "chemical_potentials_against_the_elements_eV": {"In": -0.38, "P": -0.38, "Nb": -0.42, "Al": -0.83, "C": -0.83}, "cells": [{"contact_face": "(0001)", "contact_strains_percent": [5.7, -1.3], "area_angstrom2": 104.6, "formula": "C36Al24In48Nb74P56", "electron_barrier_eV": 0.16, "hole_barrier_eV": 1.17, "interface_energy_J_per_m2": 0.16, "rough_electron_barriers_at_the_semiconductors_upper_and_lower_faces_from_the_field_in_its_middle_eV": [0.3, 0.03], "k_mesh": [4, 2, 1], "largest_force_eV_per_angstrom": 0.068, "relaxation_settled": true, "thickest_mixed_layer_angstrom": 0.6, "contact_atoms": 134, "contact_atoms_over_3.6_angstrom_from_the_semiconductors": 85, "structure_from_the_learned_potential": {"lattice_angstrom": [[4.174, 8.349, 0.0], [-8.349, 8.349, 0.0], [-3.445, 3.631, 43.577]], "species": ["Nb", "Nb", "Nb", "Nb", "Nb", "Nb", "Nb", "Nb", "Nb", "Nb", "Nb", "Nb", "C", "C", "C", "C", "C", "C", "C", "C", "C", "C", "C", "C", "Nb", "Nb", "Nb", "Nb", "Nb", "Nb", "Nb", "Nb", "Nb", "Nb", "Nb", "Nb", "P", "P", "P", "P", "P", "P", "P", "In", "Nb", "In", "In", "In", "In", "In", "P", "P", "P", "P", "P", "P", "In", "In", "In", "In", "In", "In", "P", "P", "P", "P", "P", "P", "In", "In", "In", "In", "In", "In", "P", "P", "P", "P", "P", "P", "In", "In", "In", "In", "In", "In", "P", "P", "P", "P", "P", "P", "In", "In", "In", "In", "In", "In", "P", "P", "P", "P", "P", "P", "In", "In", "In", "In", "In", "In", "P", "P", "P", "P", "P", "P", "In", "In", "In", "In", "In", "In", "P", "P", "P", "P", "P", "P", "In", "In", "In", "In", "In", "In", "Nb", "P", "P", "P", "P", "P", "P", "P", "Nb", "Nb", "Nb", "Nb", "Nb", "Nb", "Nb", "Nb", "Nb", "Nb", "Nb", "Nb", "C", "C", "C", "C", "C", "C", "C", "C", "C", "C", "C", "C", "Nb", "Nb", "Nb", "Nb", "Nb", "Nb", "Nb", "Nb", "Nb", "Nb", "Nb", "Nb", "Al", "Al", "Al", "Al", "Al", "Al", "Al", "Al", "Al", "Al", "Al", "Al", "Nb", "Nb", "Nb", "Nb", "Nb", "Nb", "Nb", "Nb", "Nb", "Nb", "Nb", "Nb", "C", "C", "C", "C", "C", "C", "C", "C", "C", "C", "C", "C", "Nb", "Nb", "Nb", "Nb", "Nb", "Nb", "Nb", "Nb", "Nb", "Nb", "Nb", "Nb", "Al", "Al", "Al", "Al", "Al", "Al", "Al", "Al", "Al", "Al", "Al", "Al"], "cartesian_positions_angstrom": [[0.733, 7.65, -16.315], [-2.028, 2.085, -16.292], [-4.415, 15.971, -16.269], [-0.638, 4.862, -16.28], [-7.174, 10.413, -16.23], [-5.799, 13.162, -16.219], [-3.778, 4.863, -16.204], [-1.034, 10.446, -16.193], [-2.38, 7.656, -16.195], [-2.708, 13.164, -16.179], [-4.083, 10.419, -16.15], [-5.496, 7.651, -16.152], [2.354, 6.701, -15.127], [-0.779, 6.686, -15.09], [-0.393, 1.174, -15.085], [-2.161, 3.966, -15.076], [0.602, 9.498, -15.085], [0.982, 3.927, -15.05], [-3.857, 6.682, -15.008], [-2.84, 15.048, -14.987], [-4.204, 12.245, -14.927], [-1.092, 12.263, -14.926], [-5.613, 9.479, -14.921], [-2.492, 9.462, -14.905], [2.252, 8.519, -13.976], [-0.545, 3.01, -13.913], [0.836, 5.811, -13.905], [0.567, 11.271, -13.856], [-4.374, 14.182, -13.823], [-5.415, 5.758, -13.777], [-7.293, 8.621, -13.764], [-0.798, 8.502, -13.791], [-5.782, 11.307, -13.746], [-4.01, 8.522, -13.719], [-2.254, 5.789, -13.728], [-2.622, 11.332, -13.662], [-2.941, 13.26, -12.058], [0.803, 2.142, -12.059], [3.63, 7.755, -12.013], [-4.233, 10.233, -11.906], [-0.492, 6.625, -11.942], [-3.98, 6.712, -11.887], [-0.462, 10.19, -11.868], [2.335, 5.227, -11.396], [1.217, 8.286, -11.365], [-1.949, 2.819, -11.336], [-5.952, 6.184, -10.236], [-2.294, 10.499, -10.172], [-2.19, 6.366, -10.053], [-6.067, 10.315, -10.031], [1.953, 8.406, -9.047], [-2.044, 4.088, -9.021], [-6.136, 12.607, -8.984], [-6.318, 8.199, -8.761], [-2.184, 8.443, -8.676], [-1.967, 12.516, -8.698], [-0.201, 0.019, -7.48], [0.047, 4.188, -7.505], [0.038, 8.348, -7.401], [0.15, 12.42, -7.338], [-4.256, 8.326, -7.23], [-4.138, 12.61, -7.354], [0.003, 2.106, -5.982], [0.004, 6.233, -5.954], [0.02, 10.38, -5.868], [-4.159, 6.186, -5.888], [-4.193, 10.488, -5.902], [-4.194, 14.685, -5.912], [-6.262, 6.262, -4.428], [-6.262, 10.436, -4.428], [2.087, 6.262, -4.428], [-2.087, 2.087, -4.428], [-2.087, 6.262, -4.428], [-2.087, 10.436, -4.428], [-6.262, 8.349, -2.952], [2.087, 4.174, -2.952], [2.087, 8.349, -2.952], [-2.087, 4.174, -2.952], [-2.087, 8.349, -2.952], [-2.087, 12.524, -2.952], [0.0, 12.524, -1.476], [-4.174, 8.349, -1.476], [-4.174, 12.524, -1.476], [0.0, 0.0, -1.476], [0.0, 4.174, -1.476], [0.0, 8.349, -1.476], [-4.174, 6.262, 0.0], [-4.174, 10.436, 0.0], [-4.174, 14.611, 0.0], [0.0, 2.087, 0.0], [0.0, 6.262, 0.0], [0.0, 10.436, 0.0], [-2.087, 2.087, 1.476], [-2.087, 6.262, 1.476], [-2.087, 10.436, 1.476], [-2.087, 14.611, 1.476], [-6.262, 10.436, 1.476], [2.087, 6.262, 1.476], [-2.087, 4.174, 2.952], [-2.087, 8.349, 2.952], [-2.087, 12.524, 2.952], [-6.262, 8.349, 2.952], [2.087, 4.174, 2.952], [2.087, 8.349, 2.952], [0.0, 0.0, 4.428], [0.0, 4.174, 4.428], [0.0, 8.349, 4.428], [-4.174, 4.174, 4.428], [-4.174, 8.349, 4.428], [-4.174, 12.524, 4.428], [-0.035, 2.107, 5.929], [-0.015, 6.243, 5.945], [0.016, 10.436, 5.893], [-4.141, 6.245, 5.902], [-4.183, 10.462, 5.907], [-4.101, 14.594, 5.903], [-2.017, 14.597, 7.403], [-6.28, 10.519, 7.364], [2.145, 6.239, 7.317], [-2.112, 2.143, 7.448], [-2.108, 6.103, 7.461], [-2.068, 10.51, 7.342], [-2.091, 8.353, 8.697], [-6.176, 8.405, 8.765], [2.245, 8.314, 8.791], [-2.746, 4.095, 8.945], [1.832, 4.242, 8.893], [-2.186, 12.531, 8.947], [0.014, 8.097, 10.002], [-4.108, 8.484, 10.202], [-4.313, 12.68, 10.339], [-8.178, 8.338, 10.337], [-0.846, 12.417, 11.126], [-1.792, 3.798, 11.25], [1.189, 4.501, 11.299], [-0.635, 6.249, 11.784], [-3.977, 10.487, 11.78], [0.84, 2.064, 11.794], [-3.013, 14.754, 11.807], [-3.882, 6.579, 11.857], [2.312, 6.62, 11.932], [0.644, 9.539, 11.927], [-7.243, 8.486, 13.589], [-5.816, 11.201, 13.593], [-5.501, 5.727, 13.601], [-4.056, 8.473, 13.6], [2.176, 8.454, 13.629], [0.473, 11.273, 13.638], [-2.318, 5.748, 13.653], [-0.866, 8.449, 13.647], [-4.481, 14.026, 13.69], [-0.527, 2.952, 13.748], [-2.698, 11.254, 13.723], [0.825, 5.699, 13.808], [-5.603, 7.557, 14.782], [-1.054, 10.334, 14.831], [-4.517, 15.866, 14.854], [-2.481, 7.56, 14.839], [-3.852, 4.792, 14.856], [2.064, 10.363, 14.867], [0.686, 7.6, 14.897], [-2.811, 13.101, 14.883], [-7.298, 10.328, 14.92], [-4.186, 10.337, 14.909], [-0.727, 4.772, 14.957], [-5.934, 13.062, 14.962], [-0.502, 1.034, 16.053], [-5.706, 9.375, 16.048], [-2.564, 9.382, 16.05], [-3.998, 6.623, 16.054], [-2.911, 14.951, 16.065], [-1.172, 12.197, 16.071], [0.547, 9.435, 16.076], [-2.258, 3.862, 16.101], [-0.866, 6.646, 16.095], [-4.319, 12.174, 16.104], [2.308, 6.636, 16.128], [0.907, 3.816, 16.156], [-1.0, 8.496, 18.302], [0.716, 5.726, 18.301], [-5.806, 11.161, 18.305], [-4.103, 8.456, 18.293], [-2.422, 5.726, 18.297], [-0.681, 2.849, 18.297], [-7.229, 8.446, 18.288], [-5.495, 5.68, 18.298], [0.378, 11.26, 18.306], [2.139, 8.49, 18.296], [-4.42, 14.027, 18.3], [-2.688, 11.216, 18.3], [-0.853, 6.625, 20.506], [0.899, 3.83, 20.464], [-5.704, 9.386, 20.52], [-3.98, 6.619, 20.53], [-2.244, 3.838, 20.502], [-0.492, 1.047, 20.5], [-2.919, 14.962, 20.515], [-1.193, 12.181, 20.53], [0.543, 9.406, 20.513], [2.292, 6.62, 20.483], [-4.306, 12.172, 20.504], [-2.584, 9.399, 20.53], [-2.461, 7.552, 21.739], [-0.707, 4.762, 21.691], [-7.323, 10.337, 21.698], [-5.588, 7.549, 21.747], [-3.849, 4.767, 21.739], [2.072, 10.335, 21.71], [-4.54, 15.898, 21.703], [-2.804, 13.113, 21.737], [-1.069, 10.336, 21.744], [0.684, 7.546, 21.702], [-5.933, 13.113, 21.682], [-4.196, 10.334, 21.739], [-0.92, 8.472, 22.928], [0.812, 5.693, 22.902], [-5.818, 11.279, 22.918], [-4.068, 8.485, 22.959], [-2.31, 5.691, 22.925], [-0.577, 2.919, 22.911], [-7.209, 8.492, 22.929], [-5.463, 5.703, 22.955], [0.47, 11.259, 22.939], [2.202, 8.48, 22.914], [-4.428, 14.056, 22.914], [-2.683, 11.267, 22.963], [-0.737, 6.602, 25.139], [0.919, 3.872, 25.156], [-5.728, 9.475, 25.139], [-3.871, 6.622, 25.13], [-2.125, 3.839, 25.139], [-0.474, 1.091, 25.154], [-2.962, 15.028, 25.139], [-1.109, 12.208, 25.125], [0.641, 9.372, 25.142], [2.304, 6.634, 25.145], [-4.363, 12.276, 25.134], [-2.471, 9.381, 25.131]]}, "structure_relaxed_in_r2scan": {"lattice_angstrom": [[4.174, 8.349, 0.0], [-8.349, 8.349, 0.0], [-3.421, 3.658, 43.575]], "species": ["Nb", "Nb", "Nb", "Nb", "Nb", "Nb", "Nb", "Nb", "Nb", "Nb", "Nb", "Nb", "C", "C", "C", "C", "C", "C", "C", "C", "C", "C", "C", "C", "Nb", "Nb", "Nb", "Nb", "Nb", "Nb", "Nb", "Nb", "Nb", "Nb", "Nb", "Nb", "P", "P", "P", "P", "P", "P", "P", "In", "Nb", "In", "In", "In", "In", "In", "P", "P", "P", "P", "P", "P", "In", "In", "In", "In", "In", "In", "P", "P", "P", "P", "P", "P", "In", "In", "In", "In", "In", "In", "P", "P", "P", "P", "P", "P", "In", "In", "In", "In", "In", "In", "P", "P", "P", "P", "P", "P", "In", "In", "In", "In", "In", "In", "P", "P", "P", "P", "P", "P", "In", "In", "In", "In", "In", "In", "P", "P", "P", "P", "P", "P", "In", "In", "In", "In", "In", "In", "P", "P", "P", "P", "P", "P", "In", "In", "In", "In", "In", "In", "Nb", "P", "P", "P", "P", "P", "P", "P", "Nb", "Nb", "Nb", "Nb", "Nb", "Nb", "Nb", "Nb", "Nb", "Nb", "Nb", "Nb", "C", "C", "C", "C", "C", "C", "C", "C", "C", "C", "C", "C", "Nb", "Nb", "Nb", "Nb", "Nb", "Nb", "Nb", "Nb", "Nb", "Nb", "Nb", "Nb", "Al", "Al", "Al", "Al", "Al", "Al", "Al", "Al", "Al", "Al", "Al", "Al", "Nb", "Nb", "Nb", "Nb", "Nb", "Nb", "Nb", "Nb", "Nb", "Nb", "Nb", "Nb", "C", "C", "C", "C", "C", "C", "C", "C", "C", "C", "C", "C", "Nb", "Nb", "Nb", "Nb", "Nb", "Nb", "Nb", "Nb", "Nb", "Nb", "Nb", "Nb", "Al", "Al", "Al", "Al", "Al", "Al", "Al", "Al", "Al", "Al", "Al", "Al"], "cartesian_positions_angstrom": [[0.726, 7.629, -16.292], [-2.038, 2.08, -16.279], [-4.43, 15.966, -16.271], [-0.655, 4.864, -16.254], [-7.196, 10.42, -16.248], [-5.82, 13.16, -16.198], [-3.79, 4.863, -16.209], [-1.036, 10.424, -16.183], [-2.396, 7.648, -16.177], [-2.701, 13.156, -16.174], [-4.095, 10.398, -16.159], [-5.509, 7.637, -16.156], [2.347, 6.697, -15.104], [-0.789, 6.688, -15.065], [-0.407, 1.174, -15.085], [-2.162, 3.944, -15.049], [0.611, 9.495, -15.08], [0.976, 3.91, -15.034], [-3.867, 6.667, -14.986], [-2.86, 15.041, -14.99], [-4.217, 12.227, -14.943], [-1.1, 12.257, -14.926], [-5.642, 9.482, -14.946], [-2.504, 9.439, -14.891], [2.24, 8.503, -13.953], [-0.546, 2.993, -13.9], [0.809, 5.795, -13.888], [0.55, 11.292, -13.863], [-4.393, 14.166, -13.811], [-5.443, 5.762, -13.757], [-7.294, 8.597, -13.791], [-0.778, 8.495, -13.779], [-5.794, 11.289, -13.728], [-4.049, 8.523, -13.71], [-2.288, 5.773, -13.7], [-2.644, 11.311, -13.672], [-2.938, 13.229, -12.036], [0.81, 2.116, -12.041], [3.638, 7.7, -12.016], [-4.243, 10.23, -11.896], [-0.487, 6.568, -11.91], [-3.944, 6.696, -11.893], [-0.386, 10.185, -11.806], [2.392, 5.195, -11.385], [1.191, 8.251, -11.4], [-2.028, 3.012, -11.358], [-5.922, 6.243, -10.286], [-2.27, 10.557, -10.186], [-2.193, 6.375, -10.035], [-6.089, 10.32, -10.001], [1.955, 8.331, -9.076], [-2.052, 4.088, -8.99], [-6.14, 12.618, -8.974], [-6.3, 8.2, -8.738], [-2.185, 8.482, -8.692], [-1.981, 12.578, -8.71], [-0.211, 0.01, -7.499], [0.053, 4.196, -7.488], [0.045, 8.364, -7.426], [0.123, 12.419, -7.339], [-4.234, 8.334, -7.228], [-4.135, 12.627, -7.354], [0.001, 2.098, -5.979], [-0.0, 6.253, -5.948], [0.016, 10.382, -5.862], [-4.158, 6.191, -5.882], [-4.191, 10.5, -5.897], [-4.192, 14.694, -5.898], [-6.262, 6.262, -4.428], [-6.262, 10.436, -4.428], [2.087, 6.262, -4.428], [-2.087, 2.087, -4.428], [-2.087, 6.262, -4.428], [-2.087, 10.436, -4.428], [-6.262, 8.349, -2.952], [2.087, 4.174, -2.952], [2.087, 8.349, -2.952], [-2.087, 4.174, -2.952], [-2.087, 8.349, -2.952], [-2.087, 12.524, -2.952], [0.0, 12.524, -1.476], [-4.174, 8.349, -1.476], [-4.174, 12.524, -1.476], [0.0, 0.0, -1.476], [0.0, 4.174, -1.476], [0.0, 8.349, -1.476], [-4.174, 6.262, 0.0], [-4.174, 10.436, 0.0], [-4.174, 14.611, 0.0], [0.0, 2.087, 0.0], [0.0, 6.262, 0.0], [0.0, 10.436, 0.0], [-2.087, 2.087, 1.476], [-2.087, 6.262, 1.476], [-2.087, 10.436, 1.476], [-2.087, 14.611, 1.476], [-6.262, 10.436, 1.476], [2.087, 6.262, 1.476], [-2.087, 4.174, 2.952], [-2.087, 8.349, 2.952], [-2.087, 12.524, 2.952], [-6.262, 8.349, 2.952], [2.087, 4.174, 2.952], [2.087, 8.349, 2.952], [0.0, 0.0, 4.428], [0.0, 4.174, 4.428], [0.0, 8.349, 4.428], [-4.174, 4.174, 4.428], [-4.174, 8.349, 4.428], [-4.174, 12.524, 4.428], [-0.036, 2.1, 5.913], [0.011, 6.241, 5.927], [0.005, 10.438, 5.897], [-4.146, 6.238, 5.9], [-4.198, 10.461, 5.902], [-4.094, 14.593, 5.888], [-2.024, 14.547, 7.418], [-6.292, 10.522, 7.38], [2.171, 6.193, 7.328], [-2.106, 2.12, 7.446], [-2.086, 6.06, 7.435], [-2.092, 10.52, 7.352], [-2.07, 8.326, 8.645], [-6.18, 8.374, 8.736], [2.248, 8.281, 8.786], [-2.77, 4.079, 8.921], [1.77, 4.226, 8.901], [-2.322, 12.512, 8.996], [0.011, 8.117, 9.99], [-4.087, 8.435, 10.148], [-4.417, 12.638, 10.516], [-8.181, 8.347, 10.316], [-0.928, 12.372, 11.152], [-1.856, 3.858, 11.25], [1.12, 4.476, 11.328], [-0.666, 6.327, 11.789], [-3.955, 10.378, 11.769], [0.819, 2.025, 11.759], [-2.965, 14.779, 11.797], [-3.898, 6.583, 11.872], [2.311, 6.616, 11.922], [0.62, 9.615, 11.885], [-7.237, 8.526, 13.584], [-5.777, 11.227, 13.485], [-5.518, 5.789, 13.601], [-4.019, 8.493, 13.625], [2.177, 8.494, 13.607], [0.492, 11.29, 13.646], [-2.313, 5.778, 13.633], [-0.861, 8.49, 13.671], [-4.476, 14.045, 13.669], [-0.518, 2.966, 13.728], [-2.696, 11.264, 13.718], [0.847, 5.712, 13.777], [-5.592, 7.591, 14.793], [-1.056, 10.359, 14.849], [-4.523, 15.888, 14.83], [-2.459, 7.578, 14.854], [-3.841, 4.8, 14.836], [2.086, 10.383, 14.866], [0.681, 7.618, 14.888], [-2.81, 13.101, 14.862], [-7.291, 10.364, 14.881], [-4.177, 10.353, 14.894], [-0.686, 4.767, 14.943], [-5.919, 13.076, 14.93], [-0.488, 1.043, 16.048], [-5.706, 9.396, 16.029], [-2.549, 9.4, 16.073], [-3.994, 6.64, 16.052], [-2.912, 14.976, 16.056], [-1.164, 12.228, 16.065], [0.569, 9.456, 16.072], [-2.228, 3.867, 16.097], [-0.847, 6.646, 16.088], [-4.318, 12.188, 16.083], [2.306, 6.655, 16.099], [0.922, 3.823, 16.137], [-0.993, 8.469, 18.294], [0.718, 5.699, 18.295], [-5.852, 11.184, 18.295], [-4.151, 8.465, 18.285], [-2.437, 5.715, 18.293], [-0.674, 2.847, 18.283], [-7.267, 8.459, 18.28], [-5.547, 5.694, 18.29], [0.375, 11.246, 18.296], [2.126, 8.46, 18.296], [-4.49, 14.04, 18.285], [-2.722, 11.234, 18.289], [-0.834, 6.629, 20.496], [0.913, 3.836, 20.474], [-5.702, 9.402, 20.512], [-3.968, 6.63, 20.512], [-2.224, 3.845, 20.49], [-0.481, 1.051, 20.5], [-2.918, 14.972, 20.504], [-1.174, 12.19, 20.507], [0.563, 9.41, 20.498], [2.301, 6.624, 20.494], [-4.301, 12.188, 20.492], [-2.57, 9.409, 20.508], [-2.443, 7.563, 21.723], [-0.702, 4.782, 21.699], [-7.315, 10.348, 21.706], [-5.58, 7.567, 21.728], [-3.833, 4.783, 21.724], [2.078, 10.35, 21.711], [-4.536, 15.916, 21.715], [-2.793, 13.13, 21.717], [-1.051, 10.353, 21.724], [0.687, 7.565, 21.71], [-5.924, 13.128, 21.696], [-4.187, 10.354, 21.719], [-0.92, 8.504, 22.928], [0.816, 5.718, 22.917], [-5.808, 11.297, 22.921], [-4.062, 8.512, 22.937], [-2.311, 5.721, 22.935], [-0.574, 2.942, 22.914], [-7.199, 8.51, 22.938], [-5.456, 5.728, 22.935], [0.472, 11.287, 22.942], [2.203, 8.506, 22.93], [-4.417, 14.077, 22.922], [-2.674, 11.293, 22.939], [-0.694, 6.662, 25.139], [0.974, 3.894, 25.155], [-5.63, 9.487, 25.141], [-3.876, 6.68, 25.124], [-2.084, 3.873, 25.137], [-0.41, 1.132, 25.155], [-2.876, 15.022, 25.143], [-1.101, 12.259, 25.121], [0.665, 9.417, 25.142], [2.374, 6.664, 25.152], [-4.273, 12.271, 25.135], [-2.474, 9.441, 25.133]]}}], "notes_on_the_results": {"notes": ["in cell 1 the two interfaces together are rich in the semiconductor's anions, as the search could choose among a face's endings and add atoms; a real contact with fewer to draw on could have another barrier", "at electron barriers under 0.09 eV the Fermi level is inside r²SCAN's own conduction band, whose electrons may hold the barrier up", "the search could add or remove atoms at the chemical potentials given, as if from a reservoir, and the interface energy includes what that gained; had the two crystals been their only source, with pure elements left over, the same cells would give 1.28 J/m², or less if those elements reacted in turn"]}, "run_times": ["structure search with the learned potential PET-MAD (238 atoms): 1,246 s on 16 vCPUs (Intel Xeon).", "r²SCAN relaxation in our DFT code (238 atoms): 515 s on 60 vCPUs (AMD EPYC).", "r²SCAN single point in our DFT code (238 atoms): 428 s on 60 vCPUs (AMD EPYC)."]}